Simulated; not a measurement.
{"formula": "Cs(NH3)NH2", "space_group": "Pnma", "property": "point defect", "of": {"defect": "Ca on Cs's site"}, "method": {"name": "HSE06 supercell at one k-point, with the atoms held where r²SCAN left them after a search in PBEsol, and corrected for its size", "program": "VASP 6.6.1, with our DFT code for the band gap and the permittivities, and pydefect 0.10.1 for the correction"}, "notes": ["Charges from +1 to −1 were calculated, in a supercell of 128 atoms whose images lie 12.2 Å apart. There, at one mean-value k-point, away from Γ, VASP relaxed eleven defect structures with PBEsol, and then, with r²SCAN, the best at each charge that the defect held. A relaxation stops, often at its first step in the second functional, once it is predicted to gain under 4 meV more in the first or 8 meV in the second, and that gain is counted. One that runs out of steps may have up to 50 meV left. The size correction (after Kumagai and Oba) uses a static permittivity of 5.5 to 9.7 by axis.", "Only the nearest neighbours are listed, so longer bonds may be left out.", "The remaining notes are on the crystal's structure and ground state.", "The gap in r²SCAN is typically 20 to 30% too narrow, by our tests."], "caution": "Some of these results are doubtful; see the notes after them.", "values": {"host_band_gap_eV": 3.93, "stable_charges": [1, 0], "transition_levels": [{"charges": "+1/0", "above_valence_band_eV": 3.77, "below_conduction_band_eV": 0.16}]}, "structure": {"cell": {"a": 7.167, "b": 5.336, "c": 9.915}, "sites": [["Cs", "4c", 0.2205, 0.25, 0.071], ["N", "4c", 0.1426, 0.25, 0.376], ["N", "4c", 0.4945, 0.25, 0.7398], ["H", "4c", 0.1252, 0.25, 0.4784], ["H", "4c", 0.1362, 0.25, 0.756], ["H", "4c", 0.2849, 0.25, 0.3667], ["H", "8d", 0.0488, 0.5933, 0.2928]], "relaxed_in": "r²SCAN", "starting_structure": "a calculated one from the Materials Project"}, "ground_state": {"method": "r²SCAN", "program": "our DFT code", "energy_above_hull_meV_per_atom": 0, "magnetic_order": "none"}, "notes_on_the_results": {"notes": ["VASP then ran HSE06 on three of the defect's structures and on the perfect cell, with the atoms held. Those are the states that were stable in r²SCAN or might become so, and the hybrid hasn't tested any other charge. The valence-band top is the perfect cell's highest level, moved by r²SCAN's step from its k-point to the true top, and the gap of 3.9 eV is HSE06's by our DFT code.", "As the Fermi level rises through the gap, the defect's charge goes from +1 to 0. (+1/0) lies 3.77 eV above the valence-band top and 0.16 eV below the conduction-band bottom. No negative state was found to be stable in the gap (though the crossing (0/−1) lies only 0.21 eV inside the conduction band).", "Counting from the valence-band top, the study from r²SCAN's energies, in the same gap, has (+1/0) at 3.66 eV.", "At a charge of +1, it has 4 N at 2.36 to 2.44 Å and 13 H at 2.77 to 3.16 Å, where Cs had 16 H at 2.94 to 3.40 Å and 7 N at 3.07 to 3.51 Å (of which 3 N are now 3.97 to 4.34 Å away and 3 H are now 3.48 to 4.18 Å away), and lies 1.0 Å off the site, and one H atom has moved 1.6 Å towards the defect's site. At a charge of 0, with one unpaired electron and 65% of the atoms' spin on seven N and one Ca, it has 4 N at 2.38 to 2.53 Å and 13 H at 2.73 to 3.41 Å, where Cs had 16 H at 2.94 to 3.40 Å and 7 N at 3.07 to 3.51 Å (of which 3 N are now 4.45 to 4.63 Å away and 4 H are now 3.42 to 4.45 Å away), and lies 1.2 Å off the site, and one H atom has moved 2.0 Å towards the defect's site.", "HSE06 often makes so wide a gap too narrow, by a few tenths of an eV or, in the widest, by over 2 eV, so levels may lie further from one edge or both than is given, and one just inside the true gap may be missed.", "The remaining notes are on the crystal's structure and ground state.", "Learned potentials relaxed some other structures of this formula and put them higher, and DFT didn't calculate them, so one may still be lower."], "on_the_method": {"known_error": "Twenty donors' levels were 0.13 eV from measured ones on average, but the eight deeper than 0.1 eV were 0.3 off and the worst 1.2."}}, "run_times": {"this_property": ["Our DFT code, r²SCAN single point (32 atoms, 36 k-points): 10 s on 4 vCPUs (Intel Xeon).", "Our DFT code, HSE06 single point with band energies (32 atoms, 18 k-points, bands at 2 k-points): 38 s on 16 vCPUs (AMD EPYC).", "Our DFT code, r²SCAN single point with band energies (32 atoms, 64 k-points, bands at 4 k-points): 4 s on 16 vCPUs (AMD EPYC).", "Our DFT code, r²SCAN DFPT Γ-point phonons, permittivity and Born charges with their ground state (32 atoms, 36 k-points, further k-points of its own for the field's response): 45 s on 16 vCPUs (AMD EPYC).", "pydefect, finite-size charge corrections, 17 runs: 2 to 3 s each on 4 vCPUs, summing to 41 s.", "Its runs, timed or not, include those on the perfect crystal, and the semilocal search for the defect's structures."]}}